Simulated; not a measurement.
{"formula": "Pt4Cu", "space_group": "R-3m", "property": "plasma frequency and Fermi velocity", "method": {"name": "r²SCAN", "program": "The DFT code and BoltzTraP2 26.3.1", "known_error": "In our tests on 28 metals, its plasma frequencies missed the measured ones by 13% in the median and were mostly too high, most of all in the magnets Fe and FeSn, at 1.7 and 2.6 times the measured."}, "notes": ["BoltzTraP2 interpolated the bands from 786 irreducible k-points. The sums over the Fermi surface are at 300 K, without spin–orbit coupling. The plasma frequency is Drude's, unscreened. All electrons are taken to have one mean free path λ, which isn't calculated. Correlations that make electrons heavier are left out."], "structure": {"cell": {"a": 2.743, "c": 33.706}, "sites": [["Pt", "6c", 0, 0, 0.2014], ["Pt", "6c", 0, 0, 0.3953], ["Cu", "3a", 0, 0, 0]], "relaxed_in": "r²SCAN", "starting_structure": "a calculated one from the Alexandria database"}, "values": {"plasma_frequency_eV": 7.27, "rms_fermi_velocity_1e5_m_per_s": 4.91, "resistivity_times_mean_free_path_1e-16_ohm_m2": 5.45, "lowest_plasma_frequency_eV": 5.69, "highest_plasma_frequency_eV": 7.95, "resistivity_times_mean_free_path_along_best_axis_1e-16_ohm_m2": 4.52, "resistivity_times_mean_free_path_along_worst_axis_1e-16_ohm_m2": 9.25}, "ground_state": {"method": "r²SCAN", "program": "dft", "energy_above_hull_meV_per_atom": 50, "magnetic_order": "none"}, "notes_on_the_results": {"notes": ["The plasma frequency is 7.95 eV in the ab plane and 5.69 along c, with a root mean square of 7.27. On their own k-mesh, these sums have 1.23 states per eV and atom at the Fermi level.", "The resistivity times λ is 4.52 × 10⁻¹⁶ Ω m² in the ab plane and 9.25 along c, with a harmonic mean of 5.45."]}, "run_times": {"this_property": ["r²SCAN single point with band energies, 4 runs (5 atoms, 675 k-points): from 16 s (bands at 132 k-points) to 61 s (bands at 320 k-points) on 4 vCPUs (Intel Xeon), summing to 3.2 min.", "r²SCAN single point with band energies (5 atoms, 675 k-points, bands at 786 k-points): 8 s on 16 vCPUs (AMD EPYC).", "BoltzTraP2, band interpolation and Boltzmann transport, 3 runs (5 atoms, 11 bands): from 19 s (299 irreducible k-points) to 22 s (786 irreducible k-points) on 4 vCPUs (Intel Xeon), summing to 63 s.", "Together these used 19 vCPU-minutes."]}}